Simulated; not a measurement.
{"material": "amorphous SiO₂/largely crystalline HfO₂ with an oxide layer of 75% Ge and 25% Dy", "family": "dipole layers between amorphous silica and largely crystalline hafnia", "design": {"dopant": "Dy", "codopant": "Ge", "share": 75}, "added_cations_1e14_per_cm2": {"Dy": 1.81, "Ge": 5.44}, "method": "Learned potentials made this structure. NEP89 quenched the two films, and PET-MAD relaxed them, and then, with every mass set to 25 u, melted the middle of the stack at 5000 K, held it at 3200 K for 4.5 ps, cooled it to 1400 K in 9 ps and then to 100 K, and relaxed it. r²SCAN in our DFT code at 500 eV (PAW, Γ point, dipole correction) then relaxed it for up to 12 steps, towards 0.12 eV/Å. Atoms tagged 0 stayed where the potentials put them, and those tagged 2 moved as one body. The undoped stacks' and crystalline oxides' values were calculated beforehand in our DFT code, with the same PAW files. A threshold shift is the vacuum step of a blank, which is the same stack with a layer of HfO₂, less this stack's. The learned potential is poor for open 4f shells, so it melted Y in place of Dy, and only the DFT relaxation tells the two apart. There Dy is trivalent, with its 4f electrons held in the core, so their levels are left out of the gap.", "check_against_measurements": "This method missed its check: for six elements, differences between mean shifts were 0.32 V off, where 0.25 was allowed and predicting no change gives 0.44. That supports a large change's direction, and not its size. The other quantities are unchecked. Measured with Dy alone, in other stacks: about −0.25 V from a 1 nm cap, of which an unknown share reached the interface (Van Elshocht et al., Journal of Vacuum Science and Technology B 27, 209, 2009). No measured shift was compared for Ge.", "limits": "There is no silicon channel, gate metal or fixed charge, and the layer was put at the interface by hand. The potentials have no explicit long-range electrostatics. PET-MAD's energies favour large dipoles more than r²SCAN's do, so it probably exaggerates differences between layers. The slab's free faces can set its gap. The melt's height is fixed by an assumed volume for each oxide, which the added thickness mostly repeats.", "note": "This is one small glass. Its step scatters from glass to glass by 0.6 to 1.2 V, depending on the layer, so only the mean of many is a prediction. A state's shares are as our DFT code divides it among the atoms, and another division would give other shares.", "caution": "Some of these results are doubtful; see the notes after them.", "zero_of_the_shifts": "The blank only adds HfO₂ to HfO₂, which should shift nothing, yet its vacuum step lies 0.26 ± 0.05 V from that of the stack with no layer, for an unknown cause. So the zero of these shifts is unsure by about that much, and those from the blank were mostly more negative than the measured ones. This layer's mean shift is negative from the blank and positive from the stack with no layer, so the calculation doesn't show which way it moves a threshold.", "threshold_shift_of_all_cells_V": {"mean": -0.14, "standard_error": 0.072, "cells": 127, "mean_from_the_stack_with_no_layer": 0.128}, "r2SCAN": {"vacuum_step_hafnia_less_silica_eV": -1.139, "slab_gap_eV": 4.0, "highest_filled_state_shares": {"O": 0.96, "Si": 0.0, "Hf": 0.04, "Ge": 0.0, "Dy": 0.0}, "lowest_empty_state_shares": {"O": 0.59, "Si": 0.02, "Hf": 0.1, "Ge": 0.24, "Dy": 0.05}, "threshold_shift_V": -0.487, "largest_force_left_eV_per_angstrom": 0.079, "dopants": {"Dy": {"effective_coordination_number": 5.02, "oxygen_bond_angstrom": 2.246, "share_of_its_oxygens_on_Si": 0.4, "share_of_its_oxygens_on_Hf": 0.5}, "Ge": {"effective_coordination_number": 4.11, "oxygen_bond_angstrom": 1.757, "share_of_its_oxygens_on_Si": 0.43, "share_of_its_oxygens_on_Hf": 0.38}}, "Si_O_Si_bridges": 41, "oxygens_on_one_Si": 14, "O_O_bonds": 0}, "structure_from_the_learned_potentials": {"cell_angstrom": [10.5, 10.5, 29.0], "elements": "O Si O O O O O O O O O O O Si Si Si O O Si Si O O O O Si Si O Si Si O Si O Si O O O O Si O Si Si O O O Si O O O O O Si O O O O O O O Si O Si O Si O O Si Si Si Si O O O O Hf O O O Hf O O O Hf O O Hf O O Hf Hf O O Hf O O O O Hf O O O O Hf Hf O Hf O Hf Hf O Hf O O O Hf O O Hf O O Hf O O O Hf Hf O Hf O O O O Hf Hf O O Hf O O O O O Hf O O Ge O O O Dy O Dy Ge O Ge O O O O O Ge O Ge O Ge O O O", "tags": "10011000111011110011001000001110011011000111110101101001111000011100110012112122211122112221111112212122222121121222112122112111221221122111222111111111111111111111111", "positions_angstrom": [[9.444, 0.065, 11.63], [8.002, 7.991, 5.976], [7.133, 3.147, 7.347], [7.87, 6.653, 9.475], [0.684, 4.416, 9.496], [8.863, 3.274, 5.44], [6.727, 7.056, 5.59], [1.797, 2.548, 8.426], [5.042, 6.368, 15.349], [9.136, 4.544, 18.233], [1.649, 6.41, 10.75], [3.029, 1.208, 6.512], [1.417, 10.212, 10.802], [6.81, 2.392, 12.544], [9.715, 1.647, 11.826], [1.009, 6.843, 12.179], [7.755, 9.486, 5.315], [6.931, 1.698, 5.09], [4.067, 9.393, 14.093], [5.664, 0.814, 10.678], [6.109, 5.636, 7.722], [7.339, 0.576, 7.451], [10.38, 5.808, 12.739], [2.779, 5.827, 8.328], [5.842, 5.8, 6.135], [6.678, 1.872, 8.218], [9.803, 2.257, 7.895], [6.895, 0.259, 5.892], [4.746, 9.011, 9.384], [4.639, 7.964, 13.433], [1.117, 6.133, 16.308], [10.271, 7.116, 8.108], [10.006, 3.238, 6.577], [3.29, 8.917, 15.437], [5.47, 10.063, 14.587], [5.298, 10.439, 5.894], [5.77, 5.566, 10.464], [9.406, 5.987, 14.044], [10.113, 4.796, 7.022], [2.876, 5.554, 6.728], [8.895, 7.682, 8.766], [6.674, 1.855, 9.834], [8.266, 4.808, 14.124], [5.968, 9.875, 10.018], [10.434, 9.443, 10.985], [4.004, 0.897, 10.776], [8.03, 8.326, 7.561], [3.244, 4.328, 10.477], [1.516, 6.285, 6.143], [10.254, 10.489, 15.329], [2.988, 10.166, 11.284], [4.183, 9.732, 8.06], [6.279, 0.903, 12.175], [0.881, 2.665, 5.928], [4.234, 6.1, 6.005], [9.547, 8.816, 9.764], [3.174, 10.108, 12.916], [3.605, 8.852, 10.529], [2.091, 5.239, 9.723], [3.01, 3.944, 6.535], [10.464, 6.344, 6.684], [6.355, 4.455, 5.32], [4.367, 0.51, 7.098], [0.22, 1.828, 13.086], [10.411, 2.164, 10.471], [6.29, 6.34, 9.163], [2.219, 2.569, 6.846], [7.271, 3.165, 5.734], [0.365, 2.849, 9.109], [5.362, 7.625, 8.969], [9.401, 7.14, 5.678], [5.075, 1.674, 8.0], [7.468, 1.988, 20.283], [9.16, 10.081, 23.482], [3.913, 7.11, 20.361], [0.49, 4.869, 20.022], [5.66, 8.617, 22.088], [9.023, 5.868, 19.754], [2.16, 0.84, 21.902], [2.161, 3.366, 22.09], [7.41, 0.874, 23.857], [7.193, 8.394, 18.391], [9.65, 2.855, 15.519], [0.719, 7.379, 20.051], [7.409, 7.499, 22.378], [3.908, 6.125, 23.849], [5.893, 6.678, 17.986], [4.119, 5.584, 17.001], [2.16, 10.082, 23.483], [3.911, 8.933, 23.909], [9.158, 0.835, 21.899], [5.486, 0.614, 19.715], [7.259, 7.236, 20.222], [9.26, 9.926, 17.994], [5.932, 1.856, 18.215], [7.333, 9.952, 19.737], [7.517, 3.136, 18.515], [3.91, 0.875, 23.853], [2.16, 8.615, 22.091], [3.882, 1.874, 20.291], [5.661, 6.091, 21.896], [2.288, 6.08, 19.658], [3.91, 2.25, 22.382], [9.16, 3.36, 22.093], [5.66, 4.834, 23.478], [7.407, 3.685, 23.908], [3.908, 7.501, 22.38], [0.302, 3.455, 18.656], [7.409, 8.933, 23.905], [3.57, 9.213, 17.442], [7.199, 4.684, 19.797], [0.411, 3.682, 23.908], [3.787, 9.992, 19.513], [5.661, 10.084, 23.482], [9.162, 8.612, 22.09], [0.407, 6.123, 23.858], [9.096, 0.63, 19.814], [0.427, 2.115, 20.252], [9.163, 6.084, 21.897], [2.15, 0.725, 19.752], [2.154, 6.089, 21.899], [3.91, 3.684, 23.908], [7.028, 3.59, 16.546], [0.291, 8.623, 18.504], [0.409, 7.495, 22.383], [1.917, 2.236, 18.177], [5.566, 5.935, 19.842], [1.786, 9.938, 18.032], [0.41, 8.932, 23.91], [7.409, 6.126, 23.849], [0.323, 10.069, 20.056], [2.16, 4.833, 23.481], [7.409, 2.247, 22.383], [3.146, 7.193, 17.925], [7.752, 0.958, 16.061], [0.41, 2.247, 22.382], [5.66, 3.367, 22.088], [3.986, 3.539, 16.456], [0.798, 7.598, 16.865], [9.052, 7.381, 18.492], [5.662, 0.841, 21.901], [9.16, 4.832, 23.482], [0.408, 0.872, 23.854], [9.23, 2.056, 18.357], [4.661, 4.668, 11.448], [0.248, 8.255, 12.008], [7.81, 8.69, 16.331], [5.706, 3.34, 11.869], [5.724, 1.465, 16.001], [3.995, 4.907, 19.01], [6.607, 7.911, 14.672], [8.042, 3.436, 15.15], [8.367, 2.509, 12.108], [2.824, 2.246, 16.674], [8.509, 7.31, 13.986], [10.395, 5.732, 15.336], [2.603, 5.943, 15.533], [2.162, 7.078, 13.269], [1.436, 5.08, 17.582], [0.188, 1.63, 14.81], [1.761, 2.162, 15.295], [3.655, 6.53, 14.046], [3.753, 0.777, 16.697], [8.805, 10.166, 16.289], [4.214, 5.206, 13.029], [5.577, 9.513, 17.805], [6.792, 2.564, 14.17]]}, "structure_after_r2SCAN": {"cell_angstrom": [10.5, 10.5, 29.0], "elements": "O Si O O O O O O O O O O O Si Si Si O O Si Si O O O O Si Si O Si Si O Si O Si O O O O Si O Si Si O O O Si O O O O O Si O O O O O O O Si O Si O Si O O Si Si Si Si O O O O Hf O O O Hf O O O Hf O O Hf O O Hf Hf O O Hf O O O O Hf O O O O Hf Hf O Hf O Hf Hf O Hf O O O Hf O O Hf O O Hf O O O Hf Hf O Hf O O O O Hf Hf O O Hf O O O O O Hf O O Ge O O O Dy O Dy Ge O Ge O O O O O Ge O Ge O Ge O O O", "tags": "10011000111011110011001000001110011011000111110101101001111000011100110012112122211122112221111112212122222121121222112122112111221221122111222111111111111111111111111", "positions_angstrom": [[9.416, 0.093, 11.603], [8.002, 7.991, 5.976], [7.133, 3.147, 7.347], [7.859, 6.666, 9.476], [0.672, 4.426, 9.475], [8.863, 3.274, 5.44], [6.727, 7.056, 5.59], [1.797, 2.548, 8.426], [5.034, 6.434, 15.254], [9.106, 4.625, 18.14], [1.635, 6.454, 10.69], [3.029, 1.208, 6.512], [1.39, 10.261, 10.761], [6.771, 2.391, 12.504], [9.674, 1.678, 11.786], [0.995, 6.882, 12.117], [7.755, 9.486, 5.315], [6.931, 1.698, 5.09], [4.053, 9.44, 14.028], [5.657, 0.8, 10.662], [6.109, 5.636, 7.722], [7.339, 0.576, 7.451], [10.362, 5.841, 12.647], [2.779, 5.827, 8.328], [5.842, 5.8, 6.135], [6.678, 1.872, 8.218], [9.803, 2.257, 7.895], [6.895, 0.259, 5.892], [4.721, 8.998, 9.388], [4.617, 8.023, 13.338], [1.1, 6.19, 16.204], [10.271, 7.116, 8.108], [10.006, 3.238, 6.577], [3.278, 8.939, 15.358], [5.449, 10.112, 14.531], [5.298, 10.439, 5.894], [5.811, 5.496, 10.457], [9.388, 6.023, 13.949], [10.113, 4.796, 7.022], [2.876, 5.554, 6.728], [8.895, 7.682, 8.766], [6.68, 1.832, 9.827], [8.258, 4.834, 14.025], [5.952, 9.85, 10.023], [10.416, 9.482, 10.958], [4.001, 0.908, 10.731], [8.03, 8.326, 7.561], [3.209, 4.336, 10.464], [1.516, 6.285, 6.143], [10.225, 10.562, 15.231], [2.959, 10.205, 11.246], [4.183, 9.732, 8.06], [6.278, 0.883, 12.155], [0.881, 2.665, 5.928], [4.234, 6.1, 6.005], [9.539, 8.837, 9.74], [3.142, 10.166, 12.874], [3.559, 8.874, 10.513], [2.072, 5.252, 9.708], [3.01, 3.944, 6.535], [10.464, 6.344, 6.684], [6.355, 4.455, 5.32], [4.367, 0.51, 7.098], [0.185, 1.896, 13.025], [10.396, 2.178, 10.445], [6.283, 6.325, 9.171], [2.219, 2.569, 6.846], [7.271, 3.165, 5.734], [0.361, 2.859, 9.097], [5.315, 7.587, 9.017], [9.401, 7.14, 5.678], [5.075, 1.674, 8.0], [7.435, 2.059, 20.176], [9.127, 10.143, 23.371], [3.884, 7.178, 20.251], [0.459, 4.92, 19.926], [5.627, 8.68, 21.978], [9.005, 5.949, 19.645], [2.127, 0.903, 21.791], [2.128, 3.428, 21.98], [7.378, 0.937, 23.747], [7.164, 8.48, 18.291], [9.636, 2.926, 15.466], [0.687, 7.431, 19.928], [7.376, 7.561, 22.268], [3.875, 6.188, 23.739], [5.867, 6.771, 17.875], [4.106, 5.651, 16.901], [2.128, 10.145, 23.373], [3.878, 8.995, 23.799], [9.125, 0.897, 21.788], [5.454, 0.683, 19.604], [7.221, 7.322, 20.11], [9.244, 10.004, 17.882], [5.909, 1.93, 18.114], [7.316, 10.029, 19.634], [7.488, 3.215, 18.429], [3.877, 0.937, 23.743], [2.127, 8.678, 21.98], [3.846, 1.938, 20.17], [5.628, 6.154, 21.786], [2.263, 6.139, 19.558], [3.877, 2.312, 22.272], [9.127, 3.423, 21.983], [5.627, 4.897, 23.368], [7.374, 3.747, 23.798], [3.876, 7.564, 22.27], [0.268, 3.526, 18.548], [7.376, 8.995, 23.794], [3.548, 9.269, 17.358], [7.17, 4.77, 19.699], [0.378, 3.744, 23.798], [3.756, 10.053, 19.421], [5.628, 10.146, 23.371], [9.129, 8.674, 21.98], [0.374, 6.185, 23.748], [9.075, 0.703, 19.708], [0.395, 2.172, 20.14], [9.13, 6.147, 21.787], [2.114, 0.785, 19.645], [2.121, 6.152, 21.789], [3.878, 3.747, 23.797], [6.999, 3.685, 16.467], [0.262, 8.688, 18.389], [0.377, 7.558, 22.273], [1.874, 2.296, 18.065], [5.542, 6.02, 19.734], [1.768, 9.995, 17.938], [0.378, 8.994, 23.799], [7.376, 6.188, 23.739], [0.287, 10.121, 19.954], [2.127, 4.896, 23.371], [7.376, 2.31, 22.273], [3.112, 7.248, 17.821], [7.739, 1.047, 15.985], [0.378, 2.309, 22.272], [5.627, 3.429, 21.977], [3.966, 3.598, 16.365], [0.771, 7.658, 16.753], [9.021, 7.467, 18.393], [5.63, 0.903, 21.791], [9.127, 4.895, 23.371], [0.375, 0.935, 23.743], [9.197, 2.134, 18.259], [4.635, 4.657, 11.419], [0.24, 8.3, 11.978], [7.775, 8.771, 16.224], [5.605, 3.273, 11.835], [5.698, 1.518, 15.926], [3.978, 4.981, 18.906], [6.593, 7.955, 14.574], [8.022, 3.489, 15.083], [8.319, 2.531, 12.045], [2.803, 2.313, 16.579], [8.492, 7.346, 13.886], [10.378, 5.779, 15.236], [2.59, 5.998, 15.442], [2.148, 7.119, 13.197], [1.409, 5.134, 17.472], [0.168, 1.707, 14.744], [1.752, 2.232, 15.191], [3.644, 6.585, 13.967], [3.718, 0.834, 16.614], [8.776, 10.24, 16.187], [4.198, 5.237, 12.98], [5.55, 9.614, 17.722], [6.768, 2.609, 14.116]]}, "notes_on_the_results": {"known_limit": "Where our DFT code holds a lanthanide's 4f shell in the core, it uses pslibrary's PAW files with an added f projector. That projector was set by agreement with VASP, so a repeat in VASP isn't wholly independent. "}, "run_times": ["melt and quench of 2 cells with the learned potential PET-MAD, 64 runs (167 atoms): 2,056 to 4,812 s each on 4 vCPUs (AMD EPYC, Intel Xeon).", "r²SCAN relaxation in our DFT code, 127 runs (167 atoms): 103 to 2,742 s each on 16 vCPUs (AMD EPYC, Intel Xeon).", "HSE06 single point in our DFT code, 4 runs (167 atoms): 572 to 2,752 s each on 16 vCPUs (AMD EPYC, Intel Xeon)."]}